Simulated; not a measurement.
{"subject": "A step of wet etching: the Si–O bond of SiH₂(SiH₃)–OH, attacked in water by HF, with 3 further water molecules", "context": "The cluster is a free molecule that stands for one site of silicon, with no lattice to hold it. The etchant is met in dilute HF. Clusters and etchants are crossed systematically, so this needn't be a workable etch, and one step's rate isn't a film's etch rate.", "cluster_smiles": "[SiH3][SiH2:1][OH:2]", "etchant_smiles": "[FH:3]", "numbered_atoms": "1 is the centre, 2 leaves it, and 3 or an atom like it attacks. Protons on N, O, S and halogens are free to move, so the names are of the starting forms.", "total_charge": 0, "method": {"search": "A learned potential (OrbMol-v2), with a correction for the solvent that we fitted to DFT, searched at random for the complexes, intermediates and saddles, with protons passing directly or by way of the other molecules. It kept only paths on which the named etchant breaks the named bond, though a water may bind the centre too, and which leave the cluster's other bonds whole. So an attack by another of the molecules, on another bond or on a capping group may be faster. Most of that search ran on a quicker network that we taught to copy the potential, which then refined the lowest. All structures are closed shells, so no path by way of radicals, or of the solid's own electrons and holes, was searched.", "structures_and_vibrations": "B3LYP-D4 in PySCF, in a C-PCM continuum of water with SMD's radii (but at least 2 Å for metals), then converged the lowest candidates, followed each saddle downhill to both its ends by relaxations in short steps, and gave the vibrations, by differences of its forces. Its basis is def2-SVP on H to F, and def2-TZVP on heavier atoms without the main groups' f functions, with diffuse functions on N, chalcogens and halogens. Every structure, vibration and energy here is from DFT or beyond. ", "energies": "Final energies are single points by PySCF, in the def2-TZVPD basis with density fitting, in SMD's continuum of water at 25 °C, with SMD18's radii for Br and I and at least 2 Å for each metal. Elements past Kr have def2's scalar-relativistic core potentials, and there is no other relativity, no spin–orbit coupling and no counterpoise correction. The second continuum is C-PCM, with 1.2 times the van der Waals radii (1.32 Å for H, and at least 2.4 Å for metals) and no surface tensions. The values in a vacuum are on the same structures. There most ions with two or more negative charges don't bind their last electrons, which only the basis holds in. CCSD(T) is a composite estimate of its basis limit in a vacuum, with ωB97M-V's solvation energy added: Hartree–Fock in quadruple zeta, MP2's correlation extrapolated from triple and quadruple zeta (both by PySCF), and Psi4's DLPNO-CCSD(T) less its local MP2 in triple zeta, with its normal cut-offs, but for a tight one on pairs and looser ones on triples. The bases are jun-cc-pV(n+d)Z for H, B to F and Al to Cl, cc-pwCVnZ for the d block, and aug-cc-pwCVnZ less its highest diffuse shell for the heavier p block, with core potentials from Cu on. The d block's outer cores and the heavier p block's d shells are correlated, and other cores are frozen. On 14 small reactions of ours, the local approximation was 0.014 eV (0.6% of their mean size) from canonical CCSD(T) on average, and at most 0.04 eV (3%), and bound every complex a little too weakly.", "charges_and_bond_orders": "Charges, Wiberg's bond orders (both in intrinsic atomic orbitals) and frontier levels are ωB97M-V's in SMD. Atoms are numbered by their lines in that point's own structure, and angles are in degrees.", "free_energies": "A free energy adds to each method's energy the zero-point and thermal terms of a rigid rotor and harmonic oscillator, with Grimme's free-rotor entropy for soft modes, at 1 mol/L. Each state is the lowest arrangement that was found for it, with no symmetry number or entropy of conformers, so values are for one bond. Changes of conformer and of hydrogen bonds, the moves of protons away from an intermediate's centre or within the reactants' and products' complexes, and a metal's uptake of water are all taken to be fast.", "barriers_and_rates": "The barrier is the largest rise in free energy along the path, from the separate reactants, their complex, or any intermediate that is reached before that rise's top. B3LYP-D4, with estimated thermal terms, judges which minima off the path are so reached. But where such a minimum seemed deep enough to raise the barrier, and its way in lay within about 30 kJ/mol of that top, ωB97M-V at 25 °C settles it for all methods. Every method's barrier is along the path that is lowest by ωB97M-V, which needn't be its own lowest. Rates are Eyring's, with no tunnelling or recrossing. The continuum is that of pure water at 25 °C at every temperature, which is a rough stand-in for a hot or concentrated bath, and its own entropy is counted in the energy. Bringing molecules together costs a gas's entropy here, so a barrier from the separate reactants probably grows too fast with temperature, by roughly 15 kJ/mol in 100 K, and these rates give no reliable activation energy."}, "known_errors": "These calculations missed their check against measurements, in every method. On 31 measured rates of molecules in water, ωB97M-V's barriers are 13 kJ/mol (17%) off on average, which is over a hundredfold in rate. It orders 49 of 53 clearly different pairs of molecules' rates rightly, but its differences are about as far off as the measured ones are large. Against 19 etch rates of Si, Ge and their compounds, each taken as one site's barrier, it's 27 kJ/mol (30%) off, and orders only 16 of 21 clear pairs rightly, so it doesn't predict selectivities. Its 22 activation energies are 30 kJ/mol (51%) too low on average. No molecule tested an oxidation, fluoride's attack on Si, or any bond of Si or Ge but Si–O, and nothing tested HfO₂, ZrO₂, a low-k film or any III–V compound but AlN. For Si–O bonds, ωB97M-V's barriers are 13 kJ/mol (19%) too high on average for four methylsiloxanes with H₃O⁺ and OH⁻, but 30 (30%) too low against six etch rates of silica. In our own tests, three new searches in place of the one, with an earlier and less thorough way of following them up, moved 102 barriers by 4 kJ/mol (6%) on average, 13 of them by over 10, and by at most 26. Converging and vibrating the structures again in a triple-zeta basis on every atom moved 21 smaller cases' barriers by 1.2 kJ/mol (1.4%) on average, and by at most 4. The forces leave out the grid's response. Adding it, on a finer grid, moved 34 structures' free energies by 0.3 kJ/mol on average (0.4% of a typical barrier), and by at most 3.", "separate_reactants": {"about": "The zero of every level is the cluster alone at 1 mol/L, and the etchant together with its waters at 1 mol/L, each in the continuum.", "cluster": {"centre": "Si2", "centre's_charge": 0.87, "centre's_neighbours": [{"atoms": "Si2–O1", "group": "OH, which leaves", "length_ang": 1.669, "bond_order": 0.75, "charge": -0.92, "hydrogen_bonds_accepted": 0}, {"atoms": "Si2–Si3", "group": "SiH₃", "length_ang": 2.346, "bond_order": 0.99, "charge": 0.37, "angle_from_the_leaving_atom": 106}, {"atoms": "Si2–H5", "group": "H", "length_ang": 1.489, "bond_order": 0.91, "charge": -0.18, "angle_from_the_leaving_atom": 110}, {"atoms": "Si2–H6", "group": "H", "length_ang": 1.489, "bond_order": 0.9, "charge": -0.18, "angle_from_the_leaving_atom": 111}], "highest_filled_eV": -10.13, "lowest_empty_eV": 0.879}, "etchant_with_its_waters": {"molecules": "HF + 3 H₂O", "highest_filled_eV": -11.694}}, "mechanism": "associative: the centre takes a new group, and the bond breaks afterwards", "lowest_path_found": [{"point": "the reactants' complex", "molecules": "Si₂H₆O + HF + 3 H₂O", "free_energy_at_25_C_kJ_per_mol": {"ωB97M-V": 21.6, "PBE0-D3(BJ)": 15.3, "r²SCAN-D4": 15.9, "LC-ωPBE-D3(BJ)": 20.1, "CCSD(T)": 23.6, "ωB97M-V in C-PCM": 22.2}, "energy_without_thermal_terms_by_ωB97M-V_kJ_per_mol": -28.8, "centre": "Si2", "centre's_charge": 0.86, "centre's_neighbours": [{"atoms": "Si2–O3", "group": "OH, which leaves", "length_ang": 1.665, "bond_order": 0.75, "charge": -0.9, "hydrogen_bonds_accepted": 1}, {"atoms": "Si2–Si1", "group": "SiH₃", "length_ang": 2.353, "bond_order": 0.96, "charge": 0.34, "angle_from_the_leaving_atom": 111}, {"atoms": "Si2–H11", "group": "H", "length_ang": 1.484, "bond_order": 0.93, "charge": -0.15, "angle_from_the_leaving_atom": 106}, {"atoms": "Si2–H12", "group": "H", "length_ang": 1.489, "bond_order": 0.91, "charge": -0.17, "angle_from_the_leaving_atom": 111}]}, {"point": "saddle 1", "what": "Between the two ends of its descents, Si2–F4 forms, H14 moves from F4 to O6 and H18 moves from O6 to O7.", "unstable_mode_per_cm": "564i", "that_mode_mostly_changes": ["O6–H18", "O7–H18"], "free_energy_at_25_C_kJ_per_mol": {"ωB97M-V": 54.6, "PBE0-D3(BJ)": 54.2, "r²SCAN-D4": 46.9, "LC-ωPBE-D3(BJ)": 53.6, "CCSD(T)": 71.2, "ωB97M-V in C-PCM": 63.0}, "energy_without_thermal_terms_by_ωB97M-V_kJ_per_mol": 0.7, "note": "By ωB97M-V, with the thermal terms, it lies under a neighbouring minimum, and so is no barrier from that side.", "centre": "Si2", "centre's_charge": 0.89, "centre's_neighbours": [{"atoms": "Si2–O3", "group": "OH, which leaves", "length_ang": 1.78, "bond_order": 0.55, "charge": -0.92, "hydrogen_bonds_accepted": 1}, {"atoms": "Si2–Si1", "group": "SiH₃", "length_ang": 2.356, "bond_order": 0.95, "charge": 0.3, "angle_from_the_leaving_atom": 98}, {"atoms": "Si2–F4", "group": "F", "length_ang": 1.968, "bond_order": 0.29, "charge": -0.66, "hydrogen_bonds_accepted": 1, "angle_from_the_leaving_atom": 172}, {"atoms": "Si2–H11", "group": "H", "length_ang": 1.483, "bond_order": 0.9, "charge": -0.19, "angle_from_the_leaving_atom": 90}, {"atoms": "Si2–H12", "group": "H", "length_ang": 1.486, "bond_order": 0.91, "charge": -0.18, "angle_from_the_leaving_atom": 99}], "other_changing_bonds": [{"atoms": "F4–H14", "length_ang": 1.511, "bond_order": 0.16}, {"atoms": "O6–H18", "length_ang": 1.226, "bond_order": 0.41}, {"atoms": "O7–H18", "length_ang": 1.197, "bond_order": 0.43}], "other_imaginary_modes_counted_as_real_per_cm": ["34i"]}, {"point": "intermediate 1", "what": "an adduct", "molecules": "Si₂H₆OF⁻ + H₃O⁺ + 2 H₂O", "free_energy_at_25_C_kJ_per_mol": {"ωB97M-V": 57.4, "PBE0-D3(BJ)": 53.8, "r²SCAN-D4": 48.0, "LC-ωPBE-D3(BJ)": 56.9, "CCSD(T)": 70.4, "ωB97M-V in C-PCM": 65.3}, "energy_without_thermal_terms_by_ωB97M-V_kJ_per_mol": -0.8, "centre": "Si2", "centre's_charge": 0.93, "centre's_neighbours": [{"atoms": "Si2–O3", "group": "OH, which leaves", "length_ang": 1.889, "bond_order": 0.44, "charge": -0.85, "hydrogen_bonds_accepted": 2}, {"atoms": "Si2–Si1", "group": "SiH₃", "length_ang": 2.358, "bond_order": 0.94, "charge": 0.3, "angle_from_the_leaving_atom": 90}, {"atoms": "Si2–F4", "group": "F", "length_ang": 1.774, "bond_order": 0.42, "charge": -0.69, "hydrogen_bonds_accepted": 0, "angle_from_the_leaving_atom": 176}, {"atoms": "Si2–H11", "group": "H", "length_ang": 1.489, "bond_order": 0.9, "charge": -0.2, "angle_from_the_leaving_atom": 86}, {"atoms": "Si2–H12", "group": "H", "length_ang": 1.491, "bond_order": 0.9, "charge": -0.2, "angle_from_the_leaving_atom": 91}]}, {"point": "saddle 2", "what": "Between the two ends of its descents, H17 moves from O6 to O7 and H20 moves from O7 to O3.", "unstable_mode_per_cm": "422i", "that_mode_mostly_changes": ["O7–H17", "O6–H17"], "free_energy_at_25_C_kJ_per_mol": {"ωB97M-V": 53.0, "PBE0-D3(BJ)": 51.8, "r²SCAN-D4": 44.8, "LC-ωPBE-D3(BJ)": 51.9, "CCSD(T)": 69.2, "ωB97M-V in C-PCM": 61.3}, "energy_without_thermal_terms_by_ωB97M-V_kJ_per_mol": -2.9, "note": "By ωB97M-V, with the thermal terms, it lies under a neighbouring minimum, and so is no barrier from that side.", "centre": "Si2", "centre's_charge": 0.91, "centre's_neighbours": [{"atoms": "Si2–O3", "group": "OH, which leaves", "length_ang": 1.824, "bond_order": 0.5, "charge": -0.9, "hydrogen_bonds_accepted": 1}, {"atoms": "Si2–Si1", "group": "SiH₃", "length_ang": 2.362, "bond_order": 0.94, "charge": 0.29, "angle_from_the_leaving_atom": 95}, {"atoms": "Si2–F4", "group": "F", "length_ang": 1.864, "bond_order": 0.35, "charge": -0.67, "hydrogen_bonds_accepted": 1, "angle_from_the_leaving_atom": 172}, {"atoms": "Si2–H11", "group": "H", "length_ang": 1.485, "bond_order": 0.9, "charge": -0.2, "angle_from_the_leaving_atom": 87}, {"atoms": "Si2–H12", "group": "H", "length_ang": 1.487, "bond_order": 0.91, "charge": -0.18, "angle_from_the_leaving_atom": 96}], "other_changing_bonds": [{"atoms": "O3–H20", "length_ang": 1.551, "bond_order": 0.19}, {"atoms": "O6–H17", "length_ang": 1.16, "bond_order": 0.47}, {"atoms": "O7–H17", "length_ang": 1.267, "bond_order": 0.37}, {"atoms": "O7–H20", "length_ang": 1.029, "bond_order": 0.65}]}, {"point": "intermediate 2", "what": "an adduct", "molecules": "Si₂H₇OF + 3 H₂O", "free_energy_at_25_C_kJ_per_mol": {"ωB97M-V": 7.0, "PBE0-D3(BJ)": 13.0, "r²SCAN-D4": 12.8, "LC-ωPBE-D3(BJ)": 11.6, "CCSD(T)": 11.5, "ωB97M-V in C-PCM": 8.6}, "energy_without_thermal_terms_by_ωB97M-V_kJ_per_mol": -48.4, "centre": "Si2", "centre's_charge": 0.9, "centre's_neighbours": [{"atoms": "Si2–O3", "group": "OH₂, which leaves", "length_ang": 2.237, "bond_order": 0.24, "charge": -0.75, "hydrogen_bonds_accepted": 0}, {"atoms": "Si2–Si1", "group": "SiH₃", "length_ang": 2.35, "bond_order": 0.97, "charge": 0.34, "angle_from_the_leaving_atom": 85}, {"atoms": "Si2–F4", "group": "F", "length_ang": 1.697, "bond_order": 0.5, "charge": -0.65, "hydrogen_bonds_accepted": 0, "angle_from_the_leaving_atom": 175}, {"atoms": "Si2–H11", "group": "H", "length_ang": 1.478, "bond_order": 0.92, "charge": -0.17, "angle_from_the_leaving_atom": 80}, {"atoms": "Si2–H12", "group": "H", "length_ang": 1.478, "bond_order": 0.92, "charge": -0.18, "angle_from_the_leaving_atom": 80}]}, {"point": "held point 1", "what": "No lower saddle was found for this part, in which Si2–O3 breaks. In its place this is the structure relaxed with Si2–O3 held apart, from which DFT falls to the bonded side when it's let go.", "force_left_on_that_bond_eV_per_ang": 0.11, "free_energy_at_25_C_kJ_per_mol": {"ωB97M-V": 13.3, "PBE0-D3(BJ)": 19.7, "r²SCAN-D4": 18.9, "LC-ωPBE-D3(BJ)": 18.1, "CCSD(T)": 12.3, "ωB97M-V in C-PCM": 16.8}, "energy_without_thermal_terms_by_ωB97M-V_kJ_per_mol": -31.9, "centre": "Si2", "centre's_charge": 0.91, "centre's_neighbours": [{"atoms": "Si2–O3", "group": "OH₂, which leaves", "length_ang": 3.366, "bond_order": 0.03, "charge": -0.84, "hydrogen_bonds_accepted": 0}, {"atoms": "Si2–Si1", "group": "SiH₃", "length_ang": 2.354, "bond_order": 0.97, "charge": 0.36, "angle_from_the_leaving_atom": 73}, {"atoms": "Si2–F4", "group": "F", "length_ang": 1.645, "bond_order": 0.59, "charge": -0.6, "hydrogen_bonds_accepted": 0, "angle_from_the_leaving_atom": 177}, {"atoms": "Si2–H11", "group": "H", "length_ang": 1.482, "bond_order": 0.92, "charge": -0.16, "angle_from_the_leaving_atom": 77}, {"atoms": "Si2–H12", "group": "H", "length_ang": 1.481, "bond_order": 0.92, "charge": -0.16, "angle_from_the_leaving_atom": 72}], "other_imaginary_modes_counted_as_real_per_cm": ["10i"]}, {"point": "the products' complex", "molecules": "Si₂H₅F + 4 H₂O", "free_energy_at_25_C_kJ_per_mol": {"ωB97M-V": 7.9, "PBE0-D3(BJ)": 13.2, "r²SCAN-D4": 12.1, "LC-ωPBE-D3(BJ)": 12.7, "CCSD(T)": 10.7, "ωB97M-V in C-PCM": 7.2}, "energy_without_thermal_terms_by_ωB97M-V_kJ_per_mol": -45.2, "centre": "Si2", "centre's_charge": 0.9, "centre's_neighbours": [{"atoms": "Si2–O3", "group": "OH₂, which leaves", "length_ang": 2.532, "bond_order": 0.13, "charge": -0.73, "hydrogen_bonds_accepted": 1}, {"atoms": "Si2–Si1", "group": "SiH₃", "length_ang": 2.346, "bond_order": 0.98, "charge": 0.36}, {"atoms": "Si2–F4", "group": "F", "length_ang": 1.666, "bond_order": 0.55, "charge": -0.63, "hydrogen_bonds_accepted": 0}, {"atoms": "Si2–H11", "group": "H", "length_ang": 1.478, "bond_order": 0.92, "charge": -0.17}, {"atoms": "Si2–H12", "group": "H", "length_ang": 1.478, "bond_order": 0.92, "charge": -0.17}]}], "barrier": {"at_25_C_kJ_per_mol": {"ωB97M-V": 57.4, "PBE0-D3(BJ)": 54.2, "r²SCAN-D4": 48.0, "LC-ωPBE-D3(BJ)": 56.9, "CCSD(T)": 71.2, "ωB97M-V in C-PCM": 65.3}, "range_over_the_methods_kJ_per_mol": 23.2, "that_range_as_percent_of_ωB97M-V's_barrier": 40, "by_ωB97M-V_it_runs": "from the separate reactants to intermediate 1", "its_parts_by_ωB97M-V_kJ_per_mol": {"energy_in_a_vacuum": 50.4, "the_continuum": -51.1, "zero_point_energy": 9.6, "thermal_enthalpy": -1.4, "minus_T_times_entropy": 49.9}, "the_same_rise_by_the_structures'_B3LYP-D4_kJ_per_mol": 62.0}, "rates": [{"celsius": 25, "barrier_by_ωB97M-V_kJ_per_mol": 57.4, "log10_of_the_rate_per_second_with_1_mol_per_L_of_etchant": {"ωB97M-V": 2.7, "PBE0-D3(BJ)": 3.3, "r²SCAN-D4": 4.4, "LC-ωPBE-D3(BJ)": 2.8, "CCSD(T)": 0.3, "ωB97M-V in C-PCM": 1.4}, "log10_of_the_dilute_rate_constant_from_the_separate_reactants_by_ωB97M-V_L_per_mol_s": 2.7}, {"celsius": 80, "barrier_by_ωB97M-V_kJ_per_mol": 67.2, "log10_of_the_rate_per_second_with_1_mol_per_L_of_etchant": {"ωB97M-V": 2.9, "PBE0-D3(BJ)": 3.4, "r²SCAN-D4": 4.3, "LC-ωPBE-D3(BJ)": 3.0, "CCSD(T)": 0.9, "ωB97M-V in C-PCM": 1.8}}], "net_reaction": {"about": "That bond's reaction with the neutral reagent, between separate molecules in the continuum with no explicit water, each at 1 mol/L but for water, which is pure. Against eight measured equilibria, ωB97M-V's net reactions are 28 kJ/mol (109%) too favourable for the four in which HF replaces a borate's OH, and 6 (47%) off on average for the rest. Against the NBS tables (Wagman et al., J. Phys. Chem. Ref. Data 11, Suppl. 2, 1982), ωB97M-V in SMD hydrates a lone HF 14 kJ/mol (43%) too weakly, and a water 4 kJ/mol (16%) too strongly, which by itself makes the side with HF too high.", "smiles": "F + O[SiH2][SiH3] >> F[SiH2][SiH3] + O", "free_energy_at_25_C_kJ_per_mol": {"ωB97M-V": -32.1, "PBE0-D3(BJ)": -30.2, "r²SCAN-D4": -33.4, "LC-ωPBE-D3(BJ)": -30.9, "CCSD(T)": -31.8, "ωB97M-V in C-PCM": -29.2}, "energy_without_thermal_terms_by_ωB97M-V_kJ_per_mol": -41.1}, "other_saddles_or_held_points": {"about": "These are the structures' own B3LYP-D4 energies, with no thermal terms, above the reactants' complex. None is on the paths above.", "list": [{"between": ["the products' complex", "intermediate 1"], "is_a_saddle": true, "energy_kJ_per_mol": 39.3, "changing_bonds_ang": ["Si–O 1.88", "O–H 1.55", "O–H 1.03", "O–H 1.28", "O–H 1.15"]}, {"between": ["the reactants' complex", "intermediate 2"], "is_a_saddle": true, "energy_kJ_per_mol": 56.4, "changing_bonds_ang": ["Si–F 1.96", "O–H 1.55", "F–H 1.48", "O–H 1.02", "O–H 1.22", "O–H 1.02", "O–H 1.19"]}]}, "starts_in_the_search": 9993, "series": ["Si–OH, with H or SiH₃ on the centre, in which what changes is the number of SiH₃ groups on the centre", "SiH₂(SiH₃)–OH with each etchant"], "structures_ang": {"the separate cluster": ["O 1.200 1.192 0.939", "Si -0.329 0.684 0.506", "Si -0.036 -1.177 -0.893", "H 1.281 1.957 1.530", "H -1.120 0.325 1.715", "H -1.060 1.772 -0.199", "H 0.677 -2.265 -0.173", "H -1.366 -1.682 -1.326", "H 0.752 -0.807 -2.098"], "the reactants' complex": ["Si 1.874 -0.925 -1.063", "Si 1.623 -0.926 1.277", "O 0.316 -0.007 1.747", "F -1.143 1.893 -1.677", "O 0.112 2.420 0.686", "O -2.142 -0.283 -1.511", "O -2.153 -0.981 1.053", "H 3.072 -1.720 -1.449", "H 2.047 0.462 -1.569", "H 0.682 -1.520 -1.724", "H 1.359 -2.296 1.781", "H 2.871 -0.423 1.915", "H 0.261 0.923 1.378", "H 0.979 2.814 0.501", "H -2.844 -0.538 1.570", "H -0.301 2.284 -0.196", "H -2.169 -0.560 -0.546", "H -1.585 -0.943 -1.955", "H -1.298 -0.623 1.395", "H -1.562 0.949 -1.612"], "saddle 1": ["Si -1.667 -1.056 -0.109", "Si -0.809 0.820 -1.245", "O 0.096 -0.036 -2.517", "F -1.579 1.783 0.289", "O 2.032 -1.019 -0.892", "O 0.215 1.649 2.063", "O 1.868 -0.039 1.533", "H -1.427 -2.347 -0.822", "H -1.067 -1.201 1.248", "H -3.141 -0.944 0.090", "H 0.431 1.520 -0.834", "H -1.763 1.573 -2.100", "H -0.403 -0.695 -3.023", "H -0.538 1.722 1.383", "H 1.971 -1.987 -0.861", "H 1.361 -0.734 -1.570", "H -0.196 1.415 2.912", "H 1.024 0.778 1.765", "H 1.873 -0.394 0.580", "H 1.719 -0.807 2.110"], "intermediate 1": ["Si 1.235 0.542 -2.682", "Si -0.864 0.563 -1.606", "O -0.254 -0.760 -0.403", "F -1.474 1.865 -2.644", "O -1.756 -1.053 1.738", "O 0.001 -0.060 3.192", "O 1.617 -0.026 1.299", "H 2.272 1.178 -1.815", "H 1.284 1.252 -3.993", "H 1.711 -0.853 -2.926", "H -1.078 1.410 -0.401", "H -1.946 -0.347 -2.079", "H -0.066 -1.616 -0.816", "H 1.922 0.861 1.053", "H -2.545 -0.496 1.645", "H -1.252 -0.975 0.865", "H -0.817 -0.486 2.657", "H 0.767 -0.003 2.455", "H 0.964 -0.305 0.580", "H 0.281 -0.691 3.879"], "saddle 2": ["Si 0.362 -2.033 0.286", "Si -0.749 -0.318 1.470", "O -2.250 -0.364 0.435", "F 0.862 -0.072 2.374", "O 2.186 1.351 0.520", "O 0.722 1.714 -1.601", "O -1.437 0.628 -1.799", "H -0.567 -2.903 -0.495", "H 1.334 -1.474 -0.698", "H 1.144 -2.932 1.183", "H -0.655 1.127 1.139", "H -1.414 -0.699 2.744", "H 0.578 2.675 -1.647", "H -2.666 -1.234 0.334", "H 1.256 1.534 -0.750", "H 1.778 0.832 1.256", "H -0.305 1.177 -1.654", "H 2.997 0.871 0.286", "H -1.360 -0.092 -2.446", "H -1.814 0.211 -0.938"], "intermediate 2": ["Si -0.239 -0.871 -1.826", "Si -1.420 1.156 -1.692", "O -0.486 1.334 0.332", "F -2.194 1.142 -3.202", "O 1.801 -1.111 1.949", "O -0.978 -0.759 2.066", "O 2.227 1.206 0.538", "H 1.227 -0.630 -1.747", "H -0.609 -1.773 -0.702", "H -0.515 -1.593 -3.099", "H -0.666 2.416 -1.864", "H -2.632 1.202 -0.846", "H 2.608 0.997 -0.329", "H -0.734 0.626 0.972", "H 1.992 -1.921 1.453", "H 0.820 -1.077 2.014", "H -1.373 -0.586 2.935", "H -1.518 -1.466 1.676", "H 2.184 0.338 1.013", "H 0.507 1.367 0.360"], "held point 1": ["Si 0.016 -0.564 -2.064", "Si -2.206 0.172 -1.813", "O -0.355 1.748 0.515", "F -3.137 -0.650 -2.893", "O 1.948 -0.980 1.881", "O -0.822 -0.653 1.972", "O 2.428 1.297 0.404", "H 0.905 0.575 -2.399", "H 0.496 -1.221 -0.824", "H 0.068 -1.551 -3.176", "H -2.395 1.605 -2.138", "H -2.788 -0.131 -0.485", "H 2.940 1.902 0.961", "H -0.593 0.966 1.053", "H 2.155 -1.798 1.404", "H 0.965 -0.954 1.926", "H -1.228 -0.630 2.853", "H -1.363 -1.278 1.462", "H 2.346 0.468 0.936", "H 0.621 1.678 0.426"], "the products' complex": ["Si -2.467 0.339 -1.587", "Si -0.172 0.626 -1.982", "O -0.132 -1.131 -0.159", "F -0.098 1.799 -3.163", "O -0.764 -0.047 2.219", "O 1.899 0.390 2.718", "O 2.552 -1.124 0.507", "H -2.857 -1.081 -1.790", "H -3.276 1.180 -2.511", "H -2.802 0.728 -0.193", "H 0.524 -0.507 -2.626", "H 0.601 1.246 -0.885", "H -0.567 -1.986 -0.300", "H 1.627 -1.193 0.172", "H -1.226 0.792 2.072", "H -0.457 -0.789 0.719", "H 0.162 0.204 2.466", "H 2.184 1.307 2.590", "H 3.038 -0.657 -0.189", "H 2.232 -0.096 1.923"]}, "run_times": ["search by a learned potential (OrbMol-v2) plus a model of solvation, 2 runs (11 to 20 atoms): 238 to 1,038 s each on 16 vCPUs (AMD EPYC, Intel Xeon).", "convergence of saddles, with the descents to their ends, by B3LYP-D4 in C-PCM water, in PySCF, 5 runs (20 atoms): 219 to 339 s each on 8 vCPUs (AMD EPYC).", "relaxation of the lowest candidates by B3LYP-D4 in C-PCM water, in PySCF, 4 runs (20 atoms): 212 to 282 s each on 8 vCPUs (AMD EPYC, Intel Xeon).", "vibrations by B3LYP-D4 in C-PCM water, in PySCF, 7 runs (20 atoms): 192 to 432 s each on 16 vCPUs (AMD EPYC, Intel Xeon).", "def2-TZVPD single points in PySCF, in four functionals in SMD water, and in ωB97M-V also in C-PCM and a vacuum, 13 runs (2 to 20 atoms): 11 to 355 s each on 4 vCPUs (AMD EPYC, Intel Xeon).", "search by a learned potential (OrbMol-v2) plus a model of solvation, 4 runs (2 to 9 atoms): 10 to 26 s each on 4 vCPUs (AMD EPYC).", "relaxation of the lowest candidates by B3LYP-D4 in C-PCM water, in PySCF, 5 runs (2 to 11 atoms): 12 to 117 s each on 4 vCPUs (AMD EPYC).", "vibrations by B3LYP-D4 in C-PCM water, in PySCF, 5 runs (2 to 11 atoms): 7 to 113 s each on 4 vCPUs (AMD EPYC)."]}